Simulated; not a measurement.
{"material": "amorphous Si₆₂B₃₁Al₇ oxynitride with 62% N", "nominal_atomic_percent": {"Al": 2.94, "B": 13.02, "N": 35.97, "O": 22.04, "Si": 26.03}, "how_its_cells_were_made": "The learned potential PET-MAD-S 1.6 cooled 6 melts of about 100 atoms (starting temperature 3900 to 4300 K) at 110 to 120 K/ps, with its pressure corrected to DFT's, to 45% of their starting temperature, and then to 300 K in a few ps. VASP, in r²SCAN+rVV10 without spin, then relaxed each glass's atoms and volume at 0 K. Springs kept the hot anions from pairing. So fast a quench leaves more disorder than a real glass has, and the composition may really crystallise or unmix.", "cell": "Number 4 of 6. One cell's values scatter about the glass's.", "atoms_in_the_cell": {"Al": 3, "B": 13, "N": 36, "O": 22, "Si": 26}, "structure": {"method": "A learned potential's quench, last relaxed in r²SCAN+rVV10 by our DFT code.", "cubic_cell_side_angstrom": 10.632, "positions_angstrom": {"Al": [[0.7, 3.4, 8.39], [5.7, 3.17, 8.01], [8.3, 4.09, 5.1]], "B": [[7.26, 0.23, 7.49], [7.09, 1.11, 2.97], [3.81, 8.35, 3.93], [4.16, 7.94, 2.23], [7.92, 7.47, 0.74], [3.56, 6.49, 5.49], [10.35, 7.49, 1.91], [5.0, 3.47, 1.57], [1.48, 7.71, 2.7], [5.05, 2.16, 3.64], [8.97, 9.61, 8.46], [9.41, 3.04, 10.25], [0.06, 1.02, 1.04]], "N": [[4.47, 10.21, 6.81], [9.99, 1.8, 0.05], [10.07, 10.11, 4.75], [7.24, 8.77, 1.1], [4.87, 3.47, 3.03], [3.33, 6.34, 9.5], [0.99, 0.15, 0.26], [10.38, 0.98, 2.42], [1.38, 1.78, 8.63], [5.72, 4.47, 0.86], [5.26, 8.71, 9.56], [7.11, 6.39, 0.22], [5.04, 8.69, 3.13], [6.47, 1.43, 7.34], [9.31, 7.09, 0.98], [0.4, 8.71, 2.33], [3.49, 7.99, 5.27], [7.5, 10.5, 3.52], [2.87, 8.03, 2.86], [7.83, 8.2, 4.05], [4.58, 7.1, 1.17], [9.03, 5.48, 4.0], [9.27, 5.89, 8.94], [4.04, 2.24, 7.52], [9.63, 3.24, 8.84], [2.67, 5.95, 6.6], [7.61, 10.08, 8.79], [9.5, 2.7, 4.73], [8.76, 4.19, 0.36], [5.65, 1.18, 2.72], [6.44, 5.97, 3.02], [0.99, 4.61, 4.58], [0.6, 6.52, 2.58], [3.38, 0.12, 9.35], [7.03, 4.02, 8.95], [4.29, 5.68, 4.72]], "O": [[10.34, 3.7, 2.46], [6.0, 0.37, 0.2], [1.18, 1.72, 5.59], [10.05, 10.47, 8.57], [4.46, 2.46, 0.77], [1.92, 4.66, 8.73], [3.24, 8.45, 7.92], [7.92, 2.18, 2.68], [6.59, 4.11, 4.96], [8.55, 4.59, 6.7], [0.65, 5.45, 0.13], [7.81, 10.21, 6.32], [3.55, 0.07, 1.36], [4.85, 1.77, 4.95], [2.72, 8.58, 0.06], [10.63, 6.52, 6.55], [1.7, 10.46, 3.9], [1.74, 9.94, 6.47], [0.84, 7.27, 8.91], [0.64, 3.93, 6.75], [4.77, 4.68, 7.86], [9.24, 8.39, 7.91]], "Si": [[6.74, 9.05, 2.87], [0.96, 0.12, 5.33], [5.45, 4.8, 4.04], [8.54, 4.43, 8.26], [2.97, 1.44, 8.44], [9.53, 2.37, 3.05], [4.9, 0.97, 1.24], [9.63, 5.65, 10.63], [5.9, 6.08, 1.4], [4.99, 1.2, 6.48], [7.13, 4.63, 10.51], [0.25, 10.15, 3.17], [3.4, 5.4, 8.03], [4.3, 9.59, 8.45], [8.37, 9.8, 4.83], [6.61, 9.61, 10.24], [0.23, 0.87, 9.51], [1.14, 5.45, 6.08], [3.15, 9.11, 6.44], [10.12, 7.04, 8.02], [1.66, 6.08, 9.66], [10.58, 5.11, 3.31], [7.84, 6.56, 3.72], [4.05, 7.66, 10.3], [0.41, 3.12, 5.3], [2.57, 10.19, 0.17]]}}, "density": {"method": "The volume that VASP's r²SCAN+rVV10 gave after the learned potential's quench.", "known_error": "It was 4% from the measured density (root mean square) in 45 oxide glasses and dense films.", "g_per_cm3": 2.5}, "thermal_conductivity": {"method": "Calculated by the harmonic theory of Allen and Feldman, in r²SCAN+rVV10 without spin, by our plane-wave PAW DFT code. That relaxed the cell's atoms again at its volume, to 0.003 eV/Å, and found its force constants by perturbation theory, at 500 eV and Γ. They were interpolated to 4×4×4 wavevectors, with the long-ranged forces of the Born charges. A mode's diffusivity sums its couplings to the others by the heat flux, and we gave that sum's delta function a Gaussian's standard deviation of 1.9 meV, which is four spacings of the lower half of the modes. The modes have Bose–Einstein statistics, and the structure is frozen at every temperature. Anharmonicity, the long free paths of sound waves, any electrons' heat and a film's interfaces are left out.", "known_error": "It usually reads low, and it failed its check on films. For about 55 bulk oxide glasses at room temperature, it gave a median 0.8 of the measured value, and 0.65 to 1.1 for eight in ten. About a quarter of those were measured as diffusivities, which we multiplied by our own heat capacities. For 19 oxide and nitride films the median was 0.8 too, but that range was 0.5 to 1.6, and it predicted the changes between one laboratory's films no better than assuming none. In–Zn and In–Ga–Zn oxides read 0.45 to 0.75, and no oxide of Hf or Zr could be checked. Other temperatures are nearly unchecked, and the cold values can be much lower still, as Si₃N₄'s was at 100 K.", "at_300_k_w_per_m_k": 1.09, "along_x_y_and_z_at_300_k_w_per_m_k": [1.1, 1.13, 1.05], "by_temperature_w_per_m_k": {"100 K": 0.432, "150 K": 0.671, "200 K": 0.852, "250 K": 0.988, "300 K": 1.09, "400 K": 1.24, "500 K": 1.33, "600 K": 1.39}}, "dielectric_response": {"method": "Perturbation theory in r²SCAN+rVV10 by our DFT code, on a shifted 2×2×2 mesh, with the ions' part from the harmonic modes at Γ. One soft mode can dominate that part in a cell.", "known_error": "These weren't themselves checked against measurements. In 356 oxide cells both constants were a median 2% above those of a method in VASP, whose static constant erred by about 25% against measured oxides. That one was 1.6 to 1.8 times too high for five of nine films with much La or Zr, and only 0.4 to 0.6 of the four highest measured constants, those of Nb₂O₅, SrTa₂O₆, LaLuO₃ and a bismuth borate.", "electronic_dielectric_constant": 3.18, "static_dielectric_constant": 5.82, "mean_born_charges_e": {"Al": 2.81, "B": 2.16, "N": -2.17, "O": -1.85, "Si": 3.16}}, "run_times": ["r²SCAN+rVV10 relaxation, perturbation theory with a field and Allen–Feldman sums in our DFT code (100 atoms): 361 s on 16 vCPUs (AMD EPYC)."]}